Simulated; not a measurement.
{"formula": "Hf2Ru5SiB2", "space_group": "P4/mbm", "property": "electric field gradients and quadrupole couplings", "method": {"name": "r²SCAN", "program": "dft", "known_error": "In our tests on 74 crystals, 83 quadrupole couplings of various elements lay typically 10% from the measured ones, and within 25% four times in five, though small ones can be far off."}, "notes": ["The gradients are for atoms at rest. Vzz is the tensor's principal value of largest size. A coupling is the size of eQVzz/h, for the isotope's tabulated quadrupole moment Q (Stone, IAEA, INDC(NDS)-0833, 2021). A site's number counts its element's sites in the structure's order.", "Spin–orbit coupling is left out, which can move the gradients at and beside Hf. In our tests it moved some heavy elements' by next to nothing, and Bi's in Bi₂Se₃ by over half."], "caution": "Some of these results are doubtful; see the notes after them.", "structure": {"cell": {"a": 9.24, "c": 3.025}, "sites": [["Hf", "4g", 0.1754, 0.6754, 0], ["Ru", "2c", 0, 0.5, 0.5], ["Ru", "8j", 0.069, 0.2111, 0.5], ["Si", "2a", 0, 0, 0], ["B", "4g", 0.3756, 0.8756, 0]], "relaxed_in": "r²SCAN", "starting_structure": "a calculated one from the Alexandria database"}, "values": {"sites": {"Hf": {"Vzz_1e21_V_per_m2": -13.4, "asymmetry": 0.01, "isotope": "177Hf", "quadrupole_coupling_size_MHz": 1092, "highest_NQR_line_MHz": 234}, "Ru1": {"Vzz_1e21_V_per_m2": -5.85, "asymmetry": 0.37, "isotope": "101Ru", "quadrupole_coupling_size_MHz": 65.1, "highest_NQR_line_MHz": 19.0}, "Ru2": {"Vzz_1e21_V_per_m2": 3.77, "asymmetry": 0.78, "isotope": "101Ru", "quadrupole_coupling_size_MHz": 41.9, "highest_NQR_line_MHz": 11.5}, "Si": {"Vzz_1e21_V_per_m2": 2.57, "asymmetry": 0.0}, "B": {"Vzz_1e21_V_per_m2": 0.06, "asymmetry": 0.79, "Vzz_axis": "at right angles to c", "isotope": "11B", "quadrupole_coupling_size_MHz": 0.054, "highest_NQR_line_MHz": 0.03}}}, "ground_state": {"method": "r²SCAN", "program": "dft", "energy_above_hull_meV_per_atom": 0, "magnetic_order": "none"}, "notes_on_the_results": {"notes": ["By Löwdin's projections, B's p orbital along the axis of Vzz holds 0.89 electrons, and the two across it 0.86 each on average. These counts move charge from anions to cations, so they compare only between sites with like neighbours, and to about 0.03 electron. In our tests an imbalance of under 0.2 electron followed the gradient poorly.", "At Hf, Ru1, Ru2 and Si, a coarser mesh of k-points may change the gradient by up to a quarter, or by 0.04 × 10²¹ V/m² where it is small."]}, "run_times": {"this_property": ["r²SCAN single point with electric field gradients, 2 runs (20 atoms): 13 s (352 k-points) and 23 s (700 k-points) on 16 vCPUs (AMD EPYC).", "r²SCAN single point (20 atoms, 352 k-points): 21 s on 16 vCPUs (AMD EPYC).", "Together these used 15 vCPU-minutes."]}}